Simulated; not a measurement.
{"formula": "ZnS", "space_group": "P6_3mc", "property": "elastic stiffness", "method": {"name": "r²SCAN, from the stresses under strains of about 1% with the atoms relaxed, at 0 K", "program": "dft", "known_error": "In our tests of r²SCAN on semiconductors and insulators without moments, the bulk modulus was typically 6% from the measured one (167 crystals), and the shear modulus 4%, mostly too high (57)."}, "notes": ["The constants are the independent ones, in Voigt's notation, with x along a and y in the plane of a and b.", "The first three moduli are a polycrystal's, as Hill's means of Reuss's and Voigt's bounds, and they give the sound speeds and the Debye temperature. The hydrostatic bulk modulus is a single crystal's, in the limit of zero pressure. The minimum conductivity is Cahill's estimate of what vibrations alone would carry in the same solid fully disordered, at high temperature, and isn't the crystal's.", "An elastically stable crystal can still have unstable vibrations.", "The remaining notes are on the crystal's structure and ground state.", "The gap in r²SCAN is typically 20 to 30% too narrow, by our tests."], "values": {"bulk_modulus_GPa": 78.2, "shear_modulus_GPa": 35.3, "young_modulus_GPa": 92.0, "poisson_ratio": 0.3, "elastically_stable": true, "elastic_constants_GPa": {"C11": 128, "C12": 58.8, "C13": 44.8, "C33": 152, "C44": 29.6}, "density_g_per_cm3": 4.13, "hydrostatic_bulk_modulus_GPa": 78.1, "bulk_modulus_bounds_GPa": [78.1, 78.3], "shear_modulus_bounds_GPa": [34.5, 36.0], "universal_anisotropy_index": 0.22, "bulk_over_shear_modulus": 2.22, "young_moduli_along_x_y_z_GPa": [96.5, 96.5, 130], "linear_compressibilities_along_x_y_z_per_TPa": [4.4, 4.4, 3.99], "longitudinal_sound_speed_km_per_s": 5.51, "transverse_sound_speed_km_per_s": 2.92, "mean_sound_speed_km_per_s": 3.27, "debye_temperature_K": 361, "minimum_lattice_thermal_conductivity_W_per_m_K": 0.87}, "measured": ["The measured bulk modulus is 76.4 GPa, from the elastic constants (assessed by Ulian et al., American Mineralogist, 2020).", "The measured isotropic shear modulus is 33.3 GPa, from the elastic constants (assessed by Ulian et al., American Mineralogist, 2020).", "The measured isotropic Young's modulus is 87.3 GPa, from the elastic constants (assessed by Ulian et al., American Mineralogist, 2020).", "The measured isotropic Poisson's ratio is 0.31, from the elastic constants (assessed by Ulian et al., American Mineralogist, 2020).", "The measured elastic constants are C₁₁ = 124 GPa, C₁₂ = 60 GPa, C₁₃ = 45 GPa, C₃₃ = 140 GPa and C₄₄ = 29 GPa (quoted by Ulian et al., American Mineralogist, 2020).", "The measured elastic constant C₆₆ is 32.4 GPa (quoted by Grünwald et al., arXiv:1201.2992, 2012).", "Crystals usually soften as they warm, so a modulus that is measured at room temperature tends to lie below the true one at 0 K.", "Measured: C11 122 GPa (single crystal, ultrasonic).", "Measured: C11 131.2 GPa.", "Measured: C12 59 GPa (single crystal, ultrasonic).", "Measured: C12 66.3 GPa.", "Measured: C13 46 GPa (single crystal, ultrasonic).", "Measured: C13 50.9 GPa.", "Measured: C33 140.8 GPa.", "Measured: C44 28.6 GPa.", "Measured: C44 28 GPa (single crystal, ultrasonic).", "Measured on ZnS (zincblende, F-43m): Debye temperature 339 K (calorimetric, low-temperature limit).", "Measured on ZnS (cubic, F-43m): Debye temperature 315 K (300 K).", "Measured on ZnS (phase not stated): Debye temperature 310 K.", "Measured: bulk modulus 80 GPa (energy-dispersive x-ray diffraction in a diamond anvil cell).", "Measured: density 4.09 g/cm³ (wurtzite 2H, X-ray density).", "Measured on ZnS (β, F-43m): longitudinal speed of sound 5.51 km/s.", "Measured on ZnS (F-43m): longitudinal speed of sound 5.398 km/s (295 K, Voigt-Reuss-Hill average of measured elastic constants).", "Measured on ZnS (sphalerite, F-43m): longitudinal speed of sound 5.36 km/s.", "Measured on ZnS (F-43m): transverse speed of sound 2.78 km/s (from the shear modulus and density).", "Measured on ZnS (F-43m): transverse speed of sound 2.776 km/s (295 K, Voigt-Reuss-Hill average of measured elastic constants)."], "structure": {"cell": {"a": 3.806, "c": 6.245}, "sites": [["Zn", "2b", "1/3", "2/3", 0], ["S", "2b", "1/3", "2/3", 0.3743]], "relaxed_in": "r²SCAN", "starting_structure": "a measured one from the Crystallography Open Database"}, "ground_state": {"method": "r²SCAN", "program": "dft", "energy_above_hull_meV_per_atom": 0, "magnetic_order": "none"}, "run_times": {"this_property": ["r²SCAN relaxation in a fixed cell for the elastic constants, 4 runs (4 atoms, 320 k-points, 3 steps): 6 to 15 s each on 4 vCPUs, summing to 43 s."]}}